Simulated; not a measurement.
{"formula": "MgAg3", "space_group": "P6_3/mmc", "property": "Bader charges", "method": {"name": "r²SCAN, with Bader's analysis of the density", "program": "our DFT code", "known_error": "In our tests on over 100 crystals, our DFT code's and VASP's mean charges of an element differed by 0.01 e in the median, and by about 0.3 e at most, in perchlorates, where our DFT code's match a calculation with all the electrons."}, "notes": ["A Bader charge is not an oxidation state: in a salt it's usually smaller, and in an alloy it also counts how the atoms share the space.", "Our own script averages the atoms' charges, and gives any maximum of the density on a bond between two like atoms of a non-metal or metalloid to those atoms.", "Electrons between the atoms, as in an electride, count as an atom's unless the density has a maximum there."], "values": {"mean_charges_e": {"Mg": 1.58, "Ag": -0.53}, "mean_basin_volumes_Å3": {"Mg": 6.2, "Ag": 21.2}}, "structure": {"cell": {"a": 5.832, "c": 4.741}, "sites": [["Mg", "2c", "1/3", "2/3", 0.25], ["Ag", "6h", 0.8335, 0.667, 0.25]], "relaxed_in": "r²SCAN", "starting_structure": "a calculated one from the Alexandria database"}, "ground_state": {"method": "r²SCAN", "program": "our DFT code", "energy_above_hull_meV_per_atom": 0, "magnetic_order": "none"}, "run_times": {"this_property": ["Our DFT code, r²SCAN single point with Bader charges (8 atoms, 891 k-points): 16 s on 4 vCPUs (AMD EPYC)."]}}